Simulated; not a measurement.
{"formula": "Sc2MnGa5", "space_group": "I4/mmm", "property": "Bader charges", "method": {"name": "r²SCAN, with Bader's analysis of the density", "program": "our DFT code", "known_error": "In our tests on over 100 crystals, our DFT code's and VASP's mean charges of an element differed by 0.01 e in the median, and by about 0.3 e at most, in perchlorates, where our DFT code's match a calculation with all the electrons."}, "notes": ["Sites are numbered by element in the order of the structure's list, and are given only where an element's atoms differ by 0.05 e or more.", "A Bader charge is not an oxidation state: in a salt it's usually smaller, and in an alloy it also counts how the atoms share the space.", "Our own script averages the atoms' charges, and gives any maximum of the density on a bond between two like atoms of a non-metal or metalloid to those atoms.", "Electrons between the atoms, as in an electride, count as an atom's unless the density has a maximum there.", "The remaining notes are on the crystal's structure and ground state.", "r²SCAN can give a metal moments that are too large, or that the real one lacks, and can choose the wrong order."], "values": {"mean_charges_e": {"Sc": 1.4, "Mn": 0.14, "Ga": -0.59}, "charges_of_unlike_sites_e": {"Ga1": -0.41, "Ga2": -0.63}, "mean_basin_volumes_Å3": {"Sc": 11.2, "Mn": 15.8, "Ga": 19.3}}, "structure": {"cell": {"a": 5.793, "c": 8.035}, "sites": [["Sc", "4c", 0, 0.5, 0], ["Mn", "2a", 0, 0, 0], ["Ga", "2b", 0, 0, 0.5], ["Ga", "8f", 0.25, 0.25, 0.25]], "relaxed_in": "r²SCAN", "starting_structure": "a calculated one from the Alexandria database"}, "ground_state": {"method": "r²SCAN", "program": "our DFT code", "energy_above_hull_meV_per_atom": 50, "magnetic_order": "antiferromagnetic"}, "run_times": {"this_property": ["Our DFT code, r²SCAN single point with Bader charges (16 atoms, 360 k-points, spin-polarised): 44 s on 16 vCPUs (Intel Xeon)."]}}